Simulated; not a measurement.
{"formula": "Nb5Ga13", "space_group": "Cmmm", "property": "Seebeck coefficient against doping and temperature", "of": {"carriers": "holes"}, "method": {"name": "Boltzmann equation at a constant relaxation time, on r²SCAN's bands with spin–orbit coupling", "program": "The DFT code and BoltzTraP2 26.3.1", "known_error": "In our tests on six undoped semimetals at 300 K, it had the wrong sign in four, and missed the measured coefficients by 9 to 177 μV/K. In later tests with the DFT code on ScAs and WSi₂, whose bands overlap by over 1 eV, it had the right signs, and missed their small coefficients by up to 7 μV/K. Our only test on a doped crystal whose bands overlap by over 0.1 eV in r²SCAN was Cu₃SbSe₄, which is really a semiconductor, and there it missed measured coefficients by up to 340 μV/K. Our checks add no k-points between the lines that a note describes, so a value can occasionally be off by several times what they show, above all where many bands cross near an edge, as in a supercell."}, "notes": ["Each mass is that of one parabolic band with as many holes and the same conductivity or Seebeck coefficient. Those are of the holes alone, and count the undoped crystal's own among them.", "The values without an axis are for grains of all orientations side by side.", "While one sign of carrier conducts, the coefficient depends on how the relaxation time changes with energy, and not on its length. The second set of values has scattering in proportion to the density of states, which in doped crystals missed measurements by more, nearly always falling short, and sometimes had the wrong sign. Among undoped semimetals it had the measured sign in CoSi, NbP, NbAs, TaAs and ScAs, but on r²SCAN's bands not in Fe₂VAl.", "Doping only moves the Fermi level in the static crystal's bands, which is crude at 10²¹ per cm³. Phonon drag and polarons are left out, and whether the crystal can be so doped or so heated isn't calculated."], "caution": "Some of these results are doubtful; see the notes after them.", "structure": {"cell": {"a": 3.767, "b": 40.385, "c": 3.757}, "sites": [["Nb", "2a", 0, 0, 0], ["Nb", "4i", 0, 0.2161, 0], ["Nb", "4j", 0, 0.392, 0.5], ["Ga", "2c", 0.5, 0, 0.5], ["Ga", "4i", 0, 0.1116, 0], ["Ga", "4i", 0, 0.3354, 0], ["Ga", "4i", 0, 0.4455, 0], ["Ga", "4j", 0, 0.0547, 0.5], ["Ga", "4j", 0, 0.164, 0.5], ["Ga", "4j", 0, 0.2717, 0.5]], "relaxed_in": "r²SCAN", "starting_structure": "a measured one from the Crystallography Open Database"}, "values": {"net_doping_per_cm3": [1e+18, 1e+19, 1e+20, 1e+21], "seebeck_coefficient_microvolt_per_K": {"300 K": [12, 12, 12, 12], "600 K": [23, 23, 23, 22], "900 K": [33, 33, 33, 31]}, "seebeck_coefficient_with_scattering_by_density_of_states_microvolt_per_K": {"300 K": [1, 1, 1, 1], "600 K": [1, 1, 1, 6], "900 K": [5, 5, 5, 10]}, "seebeck_coefficient_by_axis_microvolt_per_K": {"a": {"300 K": [19, 19, 19, 19], "600 K": [37, 37, 37, 36], "900 K": [54, 54, 53, 51]}, "b": {"300 K": [13, 13, 13, 10], "600 K": [18, 18, 18, 15], "900 K": [24, 24, 24, 20]}, "c": {"300 K": [8, 8, 8, 7], "600 K": [15, 15, 15, 14], "900 K": [22, 22, 22, 20]}}, "conductivity_over_relaxation_time_1e18_per_ohm_m_s": {"300 K": [160, 160, 160, 170], "600 K": [160, 160, 160, 170], "900 K": [160, 160, 160, 170]}, "conductivity_over_relaxation_time_by_axis_1e18_per_ohm_m_s": {"a": {"300 K": [160, 160, 160, 180], "600 K": [160, 160, 160, 180], "900 K": [160, 160, 160, 190]}, "b": {"300 K": [80, 80, 80, 87], "600 K": [79, 80, 80, 85], "900 K": [78, 78, 79, 83]}, "c": {"300 K": [230, 230, 230, 240], "600 K": [230, 230, 230, 240], "900 K": [230, 230, 230, 240]}}, "undoped_seebeck_coefficient_microvolt_per_K": {"300 K": 12, "600 K": 23, "900 K": 33}, "undoped_seebeck_coefficient_with_scattering_by_density_of_states_microvolt_per_K": {"300 K": 1, "600 K": 1, "900 K": 5}, "undoped_seebeck_coefficient_by_axis_microvolt_per_K": {"a": {"300 K": 19, "600 K": 37, "900 K": 54}, "b": {"300 K": 13, "600 K": 18, "900 K": 24}, "c": {"300 K": 8, "600 K": 15, "900 K": 22}}, "undoped_conductivity_over_relaxation_time_1e18_per_ohm_m_s": {"300 K": 160, "600 K": 160, "900 K": 160}, "undoped_conductivity_over_relaxation_time_by_axis_1e18_per_ohm_m_s": {"a": {"300 K": 160, "600 K": 160, "900 K": 160}, "b": {"300 K": 80, "600 K": 79, "900 K": 78}, "c": {"300 K": 230, "600 K": 230, "900 K": 230}}, "undoped_carriers_of_each_sign_per_cm3": {"300 K": 3.2e+21, "600 K": 3.3e+21, "900 K": 3.4e+21}, "fermi_level_below_the_valence_band_top_eV": {"300 K": [0.7, 0.7, 0.71, 0.76], "600 K": [0.7, 0.7, 0.7, 0.75], "900 K": [0.69, 0.69, 0.7, 0.75]}, "conductivity_mass_in_electron_masses": {"300 K": [0.8, 0.81, 0.81, 0.9], "600 K": [0.83, 0.83, 0.84, 0.92], "900 K": [0.86, 0.86, 0.87, 0.94]}, "seebeck_mass_in_electron_masses": {"300 K": [1.2, 1.2, 1.2, 1.2], "600 K": [1.1, 1.1, 1.1, 1.2], "900 K": [1.1, 1.1, 1.1, 1.2]}, "highest_power_factor_over_relaxation_time_1e10_W_per_m_K2_s": {"300 K": null, "600 K": null, "900 K": 17}, "doping_at_that_power_factor_per_cm3": {"300 K": null, "600 K": null, "900 K": 1e+17}, "seebeck_coefficient_at_that_power_factor_microvolt_per_K": {"300 K": null, "600 K": null, "900 K": 33}, "overlap_of_these_bands_eV": 2.05}, "ground_state": {"method": "r²SCAN", "program": "dft", "energy_above_hull_meV_per_atom": 0, "magnetic_order": "none"}, "notes_on_the_results": {"notes": ["The undoped crystal's own electrons and holes change the coefficient by 10 μV/K or more up to 10²¹ per cm³ at 300 K, up to 10²¹ at 600 K and up to 10²¹ at 900 K, and the second set's often at heavier doping and lower temperature too. Those values hang on the overlap, and on giving electrons and holes the same relaxation time. HSE06 gives these bands no gap.", "The bands have an overlap of 2.05 eV, against an overlap of 2.06 eV without spin–orbit coupling. A narrow gap or an overlap can change much with the method, and these results with it.", "The sums count the calculated bands' states within 1.2 eV of the band edges, with BoltzTraP2's limit on the Fermi function's argument (fd._FD_XMAX) set to 60. For the second set, our script finds the mean squared velocity at each energy in bins of 0.005 meV, on up to eight randomly shifted k-meshes.", "BoltzTraP2 interpolated the bands from 3,519 k-points that symmetry leaves distinct, and misses further points in and around the overlap by about 3 meV. The crystal's lattice planes lie up to 20.2 Å apart, so each k-point near a band edge was put on a line of 16 across the zone, at right angles to those planes. As a check, the sums were repeated with lines of half as many, and with a Fourier series that is smoother from one line to the next, and on a coarser mesh of the interpolated bands, each time with other random shifts. That changes the given tables of Seebeck coefficients and conductivities by 4% or less, with a coefficient's size taken as at least 86 μV/K and at most 500. Any that it changes by over 5%, or doesn't give, is null, as is an axis's coefficient wherever its conductivity is. So is any mass or power factor that rests on one, or itself changes by over 10%, or whose best doping isn't settled.", "If the real crystal has a gap, even HSE06 may leave it too narrow or closed, since the structure was relaxed without one, which can move the bonds that set it.", "The undoped values hang on the overlap, and the coefficient above all on the assumption that electrons and holes have the same relaxation time.", "The highest power factor is sought among the dopings of 10¹⁷ to 10²¹ per cm³ that give the coefficient the carriers' own sign, and leave the Fermi level within 0.5 eV of the overlap. At 900 K it is still rising at one of those limits. At 900 K its coefficient is under 100 μV/K in size, so the carriers' own conduction of heat would leave a poor thermoelectric."]}, "run_times": {"this_property": ["r²SCAN+SOC single point with band energies, 7 runs (18 atoms, 216 k-points): from 68 s (bands at 42 k-points) to 1.8 min (bands at 132 k-points) on 16 vCPUs (AMD EPYC), summing to 11 min.", "r²SCAN+SOC single point with band energies, 17 runs (18 atoms, 216 k-points): from 85 s to 8.4 min (both of those: bands at 164 k-points) on 16 vCPUs (Intel Xeon), summing to 68 min.", "BoltzTraP2, band interpolation and Boltzmann transport, 3 runs (18 atoms, 30 bands, 3,519 irreducible k-points): 3.6 to 5.8 min each on 16 vCPUs, summing to 15 min.", "BoltzTraP2, band interpolation and Boltzmann transport (18 atoms, 30 bands, 1,894 irreducible k-points): 94 s on 4 vCPUs (AMD EPYC).", "Together these used 25 vCPU-hours."]}}